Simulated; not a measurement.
{"material": "amorphous SiO₂/largely crystalline HfO₂ with an oxide layer of 75% Ce and 25% Ac", "family": "dipole layers between amorphous silica and largely crystalline hafnia", "design": {"dopant": "Ac", "codopant": "Ce", "share": 75}, "added_cations_1e14_per_cm2": {"Ac": 1.81, "Ce": 5.44}, "method": "Learned potentials made this structure. NEP89 quenched the two films, and PET-MAD relaxed them, and then, with every mass set to 25 u, melted the middle of the stack at 5000 K, held it at 3200 K for 4.5 ps, cooled it to 1400 K in 9 ps and then to 100 K, and relaxed it. r²SCAN at 500 eV (PAW, Γ point, dipole correction) then relaxed it for up to 12 steps, towards 0.12 eV/Å. Atoms tagged 0 stayed where the potentials put them, and those tagged 2 moved as one body. The undoped stacks' and crystalline oxides' values were calculated beforehand in the DFT code, with the same PAW files. A threshold shift is the vacuum step of a blank, which is the same stack with a layer of HfO₂, less this stack's.", "check_against_measurements": "This method missed its check: for six elements, differences between mean shifts were 0.32 V off, where 0.25 was allowed and predicting no change gives 0.44. That supports a large change's direction, and not its size. The other quantities are unchecked. No measured shift was compared for Ac. No measured shift was compared for Ce.", "limits": "There is no silicon channel, gate metal or fixed charge, and the layer was put at the interface by hand. The potentials have no explicit long-range electrostatics. PET-MAD's energies favour large dipoles more than r²SCAN's do, so it probably exaggerates differences between layers. The slab's free faces can set its gap. The melt's height is fixed by an assumed volume for each oxide, which the added thickness mostly repeats.", "note": "This is one small glass. Its step scatters from glass to glass by 0.6 to 1.2 V, depending on the layer, so only the mean of many is a prediction. A state's shares are as the DFT code divides it among the atoms, and another division would give other shares.", "zero_of_the_shifts": "The blank only adds HfO₂ to HfO₂, which should shift nothing, yet its vacuum step lies 0.26 ± 0.05 V from that of the stack with no layer, for an unknown cause. So the zero of these shifts is unsure by about that much, and those from the blank were mostly more negative than the measured ones.", "threshold_shift_of_all_cells_V": {"mean": -0.595, "standard_error": 0.069, "cells": 121, "mean_from_the_stack_with_no_layer": -0.328}, "r2SCAN": {"vacuum_step_hafnia_less_silica_eV": -0.916, "slab_gap_eV": 1.235, "highest_filled_state_shares": {"Si": 0.0, "O": 0.95, "Hf": 0.05, "Ce": 0.0, "Ac": 0.0}, "lowest_empty_state_shares": {"Si": 0.0, "O": 0.05, "Hf": 0.0, "Ce": 0.95, "Ac": 0.0}, "threshold_shift_V": -1.001, "largest_force_left_eV_per_angstrom": 0.09, "dopants": {"Ac": {"effective_coordination_number": 5.46, "oxygen_bond_angstrom": 2.508, "share_of_its_oxygens_on_Si": 0.4, "share_of_its_oxygens_on_Hf": 0.2}, "Ce": {"effective_coordination_number": 5.3, "oxygen_bond_angstrom": 2.25, "share_of_its_oxygens_on_Si": 0.44, "share_of_its_oxygens_on_Hf": 0.36}}, "Si_O_Si_bridges": 43, "oxygens_on_one_Si": 10, "O_O_bonds": 0}, "structure_from_the_learned_potentials": {"cell_angstrom": [10.5, 10.5, 29.0], "elements": "Si Si O O Si O Si O O O O O Si O O O Si O O O O Si O O Si O O O O O Si O O O O O O Si O O Si O O O Si O O O O O O Si O Si O O O Si O Si Si O Si Si Si Si Si O Si O Si O O O O Hf O Hf O O Hf O O Hf Hf Hf O Hf Hf O Hf O O O O O O O O Hf Hf O O O Hf Hf O Hf O O O O O Hf O O Hf Hf O O O Hf O O O O O Hf O O O Hf Hf O O O O Hf Hf Hf O O O O O Ce O O Ce Ce Ac Ac O O O O Ce O O O O Ce O O Ce O O", "tags": "11101100101010010100111100111001100011101110011100100000011110100000011022212222111112112111122221212221221222112112221111211121112221221121212111111111111111111111111", "positions_angstrom": [[9.846, 7.624, 14.581], [8.43, 5.604, 12.917], [9.688, 8.137, 9.452], [8.092, 8.083, 7.51], [0.033, 1.943, 8.563], [6.576, 7.103, 10.065], [3.524, 4.917, 7.536], [3.116, 3.634, 6.591], [1.712, 9.04, 9.491], [4.098, 6.416, 5.044], [3.909, 2.908, 10.978], [0.769, 2.7, 5.615], [0.133, 9.494, 9.527], [2.774, 8.664, 6.014], [2.64, 6.227, 7.177], [7.619, 1.483, 9.478], [5.498, 5.743, 5.676], [10.235, 2.215, 10.135], [1.29, 6.825, 5.088], [4.812, 10.078, 5.608], [5.541, 8.214, 12.286], [4.331, 4.476, 10.495], [6.704, 4.196, 15.804], [6.877, 9.604, 10.44], [6.309, 0.128, 5.802], [5.06, 5.32, 7.183], [0.022, 0.516, 16.513], [3.861, 5.174, 11.837], [3.476, 4.678, 9.128], [6.863, 2.955, 7.245], [2.055, 2.389, 6.571], [5.124, 1.873, 8.978], [9.056, 4.436, 13.841], [10.346, 6.828, 7.429], [1.585, 2.335, 8.129], [8.13, 5.674, 8.523], [10.423, 10.206, 10.971], [7.216, 0.633, 10.819], [3.412, 0.387, 10.484], [6.619, 6.899, 5.62], [10.001, 1.215, 11.433], [10.38, 0.263, 8.439], [4.385, 8.533, 9.946], [3.594, 10.123, 8.043], [2.75, 7.057, 5.783], [8.16, 5.382, 11.312], [5.947, 4.573, 10.075], [5.803, 1.184, 11.445], [6.418, 1.572, 5.043], [9.166, 7.465, 5.188], [8.4, 1.006, 11.838], [3.431, 10.082, 6.437], [10.021, 4.987, 5.678], [7.791, 7.989, 5.903], [2.642, 0.963, 6.073], [6.151, 4.342, 5.069], [6.517, 0.387, 7.387], [5.977, 4.639, 14.424], [8.482, 7.603, 15.563], [3.236, 9.583, 9.506], [4.541, 1.531, 10.448], [9.66, 3.036, 7.598], [7.196, 5.622, 9.991], [9.029, 7.041, 8.349], [10.364, 6.546, 5.818], [6.956, 3.012, 5.612], [6.589, 1.735, 8.272], [8.534, 3.008, 5.216], [9.867, 3.431, 6.023], [0.254, 1.812, 12.698], [5.819, 8.371, 10.722], [7.341, 9.453, 5.35], [6.051, 7.5, 23.951], [8.443, 9.249, 21.944], [3.243, 0.5, 23.899], [5.615, 3.995, 18.653], [5.722, 2.25, 22.14], [9.86, 0.496, 22.429], [6.05, 0.501, 23.951], [3.194, 9.251, 21.942], [0.375, 7.554, 18.699], [9.578, 0.433, 20.274], [1.848, 4.033, 19.98], [2.942, 2.239, 19.783], [0.319, 3.925, 18.558], [7.194, 9.249, 23.529], [1.529, 5.838, 18.179], [8.135, 2.259, 19.864], [4.609, 7.5, 22.424], [5.662, 7.335, 16.391], [3.012, 9.261, 19.772], [10.129, 4.045, 16.564], [7.045, 0.498, 19.995], [5.722, 5.749, 22.139], [3.193, 2.251, 21.942], [0.801, 0.497, 23.955], [3.193, 5.753, 21.942], [4.362, 4.045, 20.277], [8.491, 4.001, 23.903], [8.162, 5.776, 19.865], [1.946, 5.747, 23.529], [6.05, 4.001, 23.953], [0.471, 9.249, 22.141], [4.276, 5.698, 18.21], [7.196, 5.749, 23.53], [1.946, 2.248, 23.529], [9.546, 2.23, 18.475], [7.195, 2.249, 23.53], [0.801, 3.998, 23.957], [3.241, 4.0, 23.897], [9.6, 7.524, 20.3], [4.352, 7.486, 20.187], [8.443, 2.251, 21.945], [5.63, 7.589, 18.392], [1.526, 2.26, 18.234], [3.243, 7.5, 23.9], [9.858, 7.498, 22.43], [4.61, 4.001, 22.425], [4.338, 0.501, 20.222], [9.591, 4.083, 20.237], [7.06, 7.519, 19.925], [2.974, 5.766, 19.797], [0.471, 5.748, 22.143], [4.304, 2.327, 18.314], [1.816, 7.527, 20.086], [3.39, 8.242, 14.904], [0.47, 2.248, 22.144], [5.621, 0.576, 18.437], [9.55, 9.212, 18.277], [1.832, 0.454, 19.959], [0.802, 7.498, 23.954], [1.947, 9.247, 23.528], [9.858, 3.998, 22.43], [4.525, 5.307, 14.645], [8.492, 7.5, 23.904], [8.492, 0.498, 23.902], [6.804, 2.357, 18.311], [8.167, 9.281, 19.802], [4.61, 0.501, 22.426], [0.31, 0.552, 18.562], [5.721, 9.251, 22.139], [1.603, 9.158, 18.077], [8.443, 5.752, 21.944], [4.35, 9.269, 18.25], [5.731, 0.724, 16.41], [3.252, 3.43, 13.361], [9.503, 5.914, 18.304], [0.343, 6.712, 15.463], [6.065, 1.252, 14.442], [10.348, 2.676, 14.723], [2.643, 6.143, 15.889], [2.138, 10.253, 15.43], [5.676, 3.351, 13.509], [7.028, 4.051, 20.149], [9.312, 6.964, 13.163], [6.93, 5.817, 13.694], [8.564, 10.003, 16.004], [6.861, 9.644, 14.505], [6.911, 9.318, 18.098], [6.909, 5.64, 18.17], [10.32, 9.163, 14.555], [5.532, 7.911, 14.411], [1.853, 4.528, 14.19], [1.745, 2.044, 14.946], [8.47, 5.441, 16.314], [4.033, 1.206, 14.062], [8.379, 1.367, 15.053]]}, "structure_after_r2SCAN": {"cell_angstrom": [10.5, 10.5, 29.0], "elements": "Si Si O O Si O Si O O O O O Si O O O Si O O O O Si O O Si O O O O O Si O O O O O O Si O O Si O O O Si O O O O O O Si O Si O O O Si O Si Si O Si Si Si Si Si O Si O Si O O O O Hf O Hf O O Hf O O Hf Hf Hf O Hf Hf O Hf O O O O O O O O Hf Hf O O O Hf Hf O Hf O O O O O Hf O O Hf Hf O O O Hf O O O O O Hf O O O Hf Hf O O O O Hf Hf Hf O O O O O Ce O O Ce Ce Ac Ac O O O O Ce O O O O Ce O O Ce O O", "tags": "11101100101010010100111100111001100011101110011100100000011110100000011022212222111112112111122221212221221222112112221111211121112221221121212111111111111111111111111", "positions_angstrom": [[9.524, 8.222, 14.292], [8.242, 5.987, 12.84], [9.685, 8.142, 9.453], [8.092, 8.083, 7.51], [0.034, 1.958, 8.58], [6.49, 7.187, 9.77], [3.524, 4.917, 7.536], [3.116, 3.634, 6.591], [1.699, 9.089, 9.506], [4.098, 6.416, 5.044], [3.959, 3.019, 10.992], [0.769, 2.7, 5.615], [0.113, 9.508, 9.536], [2.774, 8.664, 6.014], [2.64, 6.227, 7.177], [7.648, 1.561, 9.459], [5.498, 5.743, 5.676], [10.294, 2.225, 10.17], [1.29, 6.825, 5.088], [4.812, 10.078, 5.608], [5.733, 8.194, 12.116], [4.332, 4.55, 10.421], [6.393, 4.83, 15.933], [6.877, 9.695, 10.3], [6.309, 0.128, 5.802], [5.06, 5.32, 7.183], [-0.046, 1.194, 16.077], [3.836, 5.402, 11.651], [3.414, 4.653, 9.1], [6.863, 2.955, 7.245], [2.055, 2.389, 6.571], [5.127, 1.884, 8.986], [8.943, 4.87, 13.755], [10.346, 6.828, 7.429], [1.585, 2.335, 8.129], [8.13, 5.674, 8.523], [10.439, 10.205, 10.998], [7.242, 0.687, 10.776], [3.387, 0.476, 10.488], [6.619, 6.899, 5.62], [10.033, 1.218, 11.462], [10.348, 0.282, 8.46], [4.347, 8.614, 9.958], [3.594, 10.123, 8.043], [2.75, 7.057, 5.783], [7.979, 5.61, 11.284], [5.922, 4.62, 9.978], [5.832, 1.254, 11.423], [6.418, 1.572, 5.043], [9.166, 7.465, 5.188], [8.418, 1.055, 11.802], [3.431, 10.082, 6.437], [10.021, 4.987, 5.678], [7.791, 7.989, 5.903], [2.642, 0.963, 6.073], [6.151, 4.342, 5.069], [6.517, 0.387, 7.387], [5.782, 5.138, 14.471], [8.192, 8.206, 15.303], [3.209, 9.656, 9.515], [4.531, 1.614, 10.466], [9.66, 3.036, 7.598], [7.117, 5.714, 9.891], [9.029, 7.041, 8.349], [10.364, 6.546, 5.818], [6.956, 3.012, 5.612], [6.589, 1.735, 8.272], [8.534, 3.008, 5.216], [9.867, 3.431, 6.023], [0.319, 1.744, 12.75], [5.846, 8.437, 10.559], [7.341, 9.453, 5.35], [6.065, 8.227, 23.597], [8.457, 9.976, 21.59], [3.257, 1.226, 23.544], [5.636, 4.692, 18.191], [5.736, 2.977, 21.786], [9.874, 1.223, 22.075], [6.064, 1.227, 23.597], [3.207, 9.978, 21.588], [0.385, 8.267, 18.38], [9.611, 1.134, 19.892], [1.849, 4.737, 19.675], [2.976, 2.967, 19.423], [0.332, 4.629, 18.278], [7.208, 9.976, 23.174], [1.492, 6.522, 17.875], [8.145, 2.954, 19.503], [4.623, 8.227, 22.07], [5.471, 7.989, 16.15], [2.984, 9.99, 19.438], [10.106, 4.76, 16.281], [7.052, 1.186, 19.656], [5.736, 6.476, 21.785], [3.207, 2.978, 21.588], [0.815, 1.223, 23.6], [3.207, 6.48, 21.588], [4.379, 4.737, 19.896], [8.505, 4.727, 23.549], [8.149, 6.506, 19.544], [1.96, 6.474, 23.175], [6.064, 4.728, 23.599], [0.485, 9.975, 21.787], [4.272, 6.406, 17.897], [7.21, 6.476, 23.176], [1.96, 2.974, 23.175], [9.542, 2.926, 18.091], [7.209, 2.975, 23.176], [0.815, 4.724, 23.603], [3.255, 4.726, 23.543], [9.608, 8.257, 19.952], [4.349, 8.184, 19.867], [8.456, 2.978, 21.591], [5.59, 8.281, 18.146], [1.522, 2.996, 17.886], [3.256, 8.227, 23.546], [9.872, 8.224, 22.076], [4.624, 4.727, 22.071], [4.339, 1.256, 19.878], [9.592, 4.788, 19.904], [7.056, 8.25, 19.647], [2.987, 6.455, 19.467], [0.484, 6.474, 21.788], [4.315, 3.036, 17.915], [1.824, 8.229, 19.754], [3.256, 8.822, 14.431], [0.484, 2.975, 21.79], [5.614, 1.277, 18.114], [9.524, 9.91, 17.884], [1.84, 1.198, 19.6], [0.816, 8.224, 23.6], [1.961, 9.973, 23.174], [9.872, 4.724, 22.076], [4.326, 5.81, 14.507], [8.506, 8.227, 23.55], [8.506, 1.225, 23.548], [6.819, 3.009, 17.967], [8.188, 9.991, 19.463], [4.624, 1.228, 22.072], [0.355, 1.246, 18.169], [5.735, 9.977, 21.784], [1.562, 9.876, 17.807], [8.456, 6.478, 21.59], [4.369, 9.981, 17.98], [5.826, 1.286, 16.083], [3.095, 3.925, 13.255], [9.475, 6.623, 17.976], [0.045, 7.385, 15.226], [5.964, 1.724, 14.052], [10.237, 3.167, 14.702], [2.398, 6.799, 15.531], [1.841, 10.837, 14.417], [5.585, 3.853, 13.53], [7.047, 4.767, 19.71], [9.05, 7.402, 12.948], [6.834, 6.218, 13.75], [8.355, 10.638, 15.788], [6.794, 10.203, 14.146], [6.928, 9.994, 17.754], [6.917, 6.45, 17.851], [9.954, 9.749, 14.149], [5.43, 8.448, 14.201], [1.648, 5.135, 13.848], [1.772, 2.757, 14.761], [8.391, 6.106, 16.097], [3.88, 1.628, 13.594], [8.252, 2.0, 14.767]]}, "run_times": ["melt and quench of 2 cells with the learned potential PET-MAD, 64 runs (167 atoms): 2,176 to 5,663 s each on 4 vCPUs (AMD EPYC, Intel Xeon).", "r²SCAN relaxation, 126 runs (167 atoms): 623 to 8,731 s each on 16 vCPUs (AMD EPYC, Intel Xeon).", "HSE06 single point, 4 runs (167 atoms): 1,169 to 1,828 s each on 16 vCPUs (AMD EPYC, Intel Xeon).", "r²SCAN relaxation, with no result as it passed its time limit: 21,604 s on 16 vCPUs (Intel Xeon)."]}